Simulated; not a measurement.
{"formula": "VRhSi", "space_group": "Pnma", "property": "Bader charges", "method": {"name": "r²SCAN, with Bader's analysis of the density", "program": "our DFT code", "known_error": "In our tests on over 100 crystals, our DFT code's and VASP's mean charges of an element differed by 0.01 e in the median, and by about 0.3 e at most, in perchlorates, where our DFT code's match a calculation with all the electrons."}, "notes": ["A Bader charge is not an oxidation state: in a salt it's usually smaller, and in an alloy it also counts how the atoms share the space.", "Our own script averages the atoms' charges, and gives any maximum of the density on a bond between two like atoms of a non-metal or metalloid to those atoms.", "Electrons between the atoms, as in an electride, count as an atom's unless the density has a maximum there.", "The remaining notes are on the crystal's structure and ground state.", "r²SCAN can give a metal moments that are too large, or that the real one lacks, and can choose the wrong order.", "r²SCAN's large moments on V made several metals' volumes over 5% too large in our tests."], "values": {"mean_charges_e": {"V": 1.15, "Rh": -1.32, "Si": 0.17}, "mean_basin_volumes_Å3": {"V": 10.5, "Rh": 18.1, "Si": 12.7}}, "structure": {"cell": {"a": 6.027, "b": 3.86, "c": 7.093}, "sites": [["V", "4c", 0.026, 0.25, 0.1862], ["Rh", "4c", 0.1531, 0.25, 0.5604], ["Si", "4c", 0.2613, 0.25, 0.8804]], "relaxed_in": "r²SCAN", "starting_structure": "a calculated one from the Open Quantum Materials Database"}, "ground_state": {"method": "r²SCAN", "program": "our DFT code", "energy_above_hull_meV_per_atom": 0, "magnetic_order": "antiferromagnetic"}, "run_times": {"this_property": ["Our DFT code, r²SCAN single point with Bader charges (12 atoms, 540 k-points, spin-polarised): 69 s on 16 vCPUs (AMD EPYC)."]}}